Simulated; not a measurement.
{"material": "amorphous Al₂O₃", "defect": "interstitial Cl", "method": "These results are calculated by density functional theory, in the hybrid HSE06 unless a key names another functional. The film is modelled by 6 periodic cells, with no surface, which were chosen from 8 for a low energy and a wide gap. First the learned potential PET-MAD-S 1.6 quenched them from the melt at about 60 K/ps, with springs to keep hot anions from pairing. r²SCAN then aged each by keeping whichever of over 100 local disturbances lowered it, and r²SCAN+rVV10 relaxed it to zero stress. Plain r²SCAN then relaxed its atoms once more. Each site is a random hollow of a cell. The film only relaxes about the defect, and isn't melted or annealed with it, so an impurity that was there during growth may be bonded otherwise. The search can move the defect by a bond or more, and to another place at each charge. Our plane-wave PAW DFT code relaxed each charge at fixed volume and spin, first in r²SCAN (500 eV) from distorted starts and from the neighbouring charges' structures, and then in HSE06 (450 eV) from the best of those, at the k-point (¼, ¼, ¼), with Γ too for the band edges. Spin–orbit coupling and zero-point motion are left out. Charged cells have Kumagai and Oba's correction, and vertical levels that of Gake et al., both in our own code, with the film's dielectric constants from perturbation theory in r²SCAN, at Γ in one to three of its cells.", "known_error": "In our tests, mostly on vacancies, H and main-group guests in oxides and nitrides, a site's thermodynamic level in HSE06 moved by 0.05 eV in VASP at the same structures (root mean square), by 0.2 in a cell four times as large, and by 0.2 with 60% more starts, which moved a mean of six sites by 0.1. Most hardly moved, and a few by 1 eV or more. Those starts moved HSE06's vertical levels by 0.4 eV, and formation energies in both HSE06 and r²SCAN by 0.2, apart from two sites in Si₃N₄. Where we compared them, HSE06's gaps of such cells lay from about 1.5 eV under measured ones (SiO₂ and AlN) to about 1 over (Nb₂O₅), so whether a level near an edge is in a real film's gap isn't settled.", "check_against_measurements": "In HSE06, eleven vertical levels in amorphous oxides were 0.9 eV from measured absorption, photoemission and detrapping energies (root mean square), which misses our bar of 0.6, though an absorption also has the attraction that these leave out. The error in a change was 1.2 eV, against 2.1 for predicting none. HSE06's thermodynamic levels in two silicate glasses failed against redox potentials in melts: under 80% of pairs were in order, and changes were worse than predicting none. A melt compensates each charge and these cells don't, and the errors follow the defect's charge, by about 1 eV for each unit.", "definitions": "A level is the Fermi level at which two relaxed charges are equal in energy, whatever barrier lies between them. A vertical level keeps the atoms of its first charge, and has no attraction between electron and hole. Each method's edges are its own highest filled and lowest empty levels of the same cell with nothing added. They can be tail states, and they and the film's own traps can lie on the miscoordinated atoms that a fast quench leaves. U is the level at which a charge gains an electron less that at which it loses one. It is given only at sites where every carrier is on or beside the defect, so its mean needn't be the difference of the mean levels. A carrier counts as spread if under about half of it lies in a sphere of 15 atoms' volume. So small a cell can't hold a shallow, hydrogen-like state. A state with no unpaired electron is spin-restricted. Each method has its own state of each charge, which is the lowest that it found, except that one with a spread carrier has to be 0.7 eV lower to count, and one with a carrier trapped elsewhere 0.5 eV. Charges that weren't tried can be lower, as the film itself can trap further carriers. A bond is any contact within 0.45 Å of the covalent radii's sum that no third atom bridges at over 80°. Formation energies have the Fermi level at the method's own valence edge, and exchange atoms with Cl₂ molecules. They leave out what the glass itself gained, where undoing the defect shows a gain. An atom's spin or share is that in its Voronoi cell.", "charges_tried": ["+1", "0", "−1"], "site": "3 of 6", "place_angstrom": [9.13, 6.14, 7.37], "the_host_cells_atoms_by_number_of_bonds_in_r2scan": {"Al": {"4": 24, "5": 19, "6": 1}, "O": {"2": 4, "3": 59, "4": 3}}, "structure_before_relaxing_made_from_the_r2scan_host": {"lattice_angstrom": [[10.36, -0.039, 0.271], [-0.034, 10.699, -0.003], [0.277, 0.0, 10.578]], "positions_angstrom": {"Al1": [6.64, 3.49, 2.89], "Al2": [4.87, 0.6, 7.61], "Al3": [2.27, 4.06, 1.76], "Al4": [3.29, 3.56, 9.6], "Al5": [0.26, 8.84, 6.88], "Al6": [3.86, 2.22, 3.16], "Al7": [3.17, 7.87, 3.93], "Al8": [5.97, -0.2, 2.23], "Al9": [10.06, 8.43, 10.14], "Al10": [8.07, 2.17, 9.55], "Al11": [4.71, -0.04, 4.65], "Al12": [8.14, 10.13, 8.16], "Al13": [0.46, 6.26, 5.13], "Al14": [3.46, 5.35, 4.43], "Al15": [5.37, 5.02, 0.51], "Al16": [1.55, 4.8, 7.58], "Al17": [7.13, 4.72, 5.48], "Al18": [10.1, 0.79, 10.67], "Al19": [1.89, 7.46, 0.78], "Al20": [8.29, 7.27, 4.02], "Al21": [7.85, 9.95, 4.78], "Al22": [5.95, 6.98, 3.01], "Al23": [2.87, 0.37, 9.79], "Al24": [0.23, 5.87, 2.11], "Al25": [1.54, 1.74, 7.71], "Al26": [4.91, 2.13, 0.48], "Al27": [2.73, 7.64, 8.69], "Al28": [7.89, 6.03, 0.9], "Al29": [6.01, 8.45, 6.64], "Al30": [8.56, 1.35, 2.71], "Al31": [9.77, 3.57, 4.16], "Al32": [2.48, 9.98, 6.29], "Al33": [5.62, 10.11, 9.77], "Al34": [0.95, 1.42, 2.79], "Al35": [4.57, 7.96, 0.97], "Al36": [2.71, 10.08, 2.18], "Al37": [9.54, 3.67, 7.27], "Al38": [4.51, 5.61, 7.4], "Al39": [10.14, 9.27, 2.44], "Al40": [4.81, 3.06, 5.75], "Al41": [7.15, 7.49, 9.43], "Al42": [9.93, 0.85, 5.75], "Al43": [10.46, 4.06, 10.46], "Al44": [6.22, 3.58, 8.28], "O45": [9.73, 6.1, 3.99], "O46": [8.01, 3.18, 8.09], "O47": [0.76, 10.31, 5.93], "O48": [9.71, 9.16, 8.56], "O49": [5.12, 10.07, 6.33], "O50": [7.03, 6.0, 4.34], "O51": [5.39, 2.39, 2.24], "O52": [5.5, 8.72, 2.36], "O53": [8.98, 8.91, 3.73], "O54": [2.1, 6.56, 4.51], "O55": [1.24, 0.91, 9.28], "O56": [1.8, 3.81, 10.6], "O57": [6.08, 3.57, 4.6], "O58": [1.96, 5.85, 1.54], "O59": [8.75, 4.0, 5.64], "O60": [3.99, 3.88, 0.65], "O61": [2.33, 10.07, 0.54], "O62": [8.89, 0.64, 4.27], "O63": [9.52, 5.29, 1.0], "O64": [4.83, 7.33, 7.3], "O65": [8.72, 0.54, 9.47], "O66": [9.81, 9.76, 0.74], "O67": [3.24, 9.4, 4.8], "O68": [7.5, 0.5, 1.72], "O69": [6.82, 5.84, 10.0], "O70": [4.52, 6.76, 4.11], "O71": [0.61, 4.18, 2.72], "O72": [6.48, 0.24, 8.48], "O73": [6.27, 4.9, 6.99], "O74": [6.35, -0.06, 4.04], "O75": [3.4, 4.04, 3.31], "O76": [10.36, 2.04, 7.15], "O77": [5.26, 6.37, 12.15], "O78": [8.5, 10.51, 6.46], "O79": [2.94, 0.8, 7.09], "O80": [3.82, 1.87, 9.85], "O81": [7.62, 7.09, 2.31], "O82": [2.41, 2.12, 2.14], "O83": [4.13, 1.72, 4.85], "O84": [1.13, 10.33, 2.92], "O85": [2.72, 6.01, 7.96], "O86": [10.08, 7.45, 6.29], "O87": [6.79, 4.61, 1.56], "O88": [3.88, 4.59, 5.97], "O89": [6.04, 8.53, 10.32], "O90": [5.19, 0.34, 0.63], "O91": [4.09, 0.24, 2.92], "O92": [7.08, 8.35, 5.21], "O93": [0.41, 2.14, 4.32], "O94": [2.04, 8.68, 7.39], "O95": [2.98, 8.29, 2.2], "O96": [10.09, 1.34, 1.84], "O97": [8.33, 3.04, 3.17], "O98": [6.45, 2.78, 9.97], "O99": [4.09, 10.17, 8.88], "O100": [7.21, 8.49, 7.98], "O101": [10.36, 4.52, 8.72], "O102": [8.67, 7.4, 10.3], "O103": [3.35, 7.56, -0.3], "O104": [0.7, 4.76, 6.04], "O105": [5.34, 2.32, 7.24], "O106": [2.33, 3.29, 8.04], "O107": [1.25, 7.65, 9.76], "O108": [4.68, 4.48, 8.83], "O109": [9.48, 2.62, 10.47], "O110": [10.73, 7.66, 2.03], "Cl111": [9.13, 6.14, 7.37]}}, "gap_in_hse06_ev": 5.53, "gap_in_r2scan_ev": 4.41, "levels": [{"charges": "+1/0", "above_valence_edge_in_hse06_ev": 1.11, "below_conduction_edge_in_hse06_ev": 4.41, "above_valence_edge_in_r2scan_ev": -0.03}, {"charges": "0/−1", "above_valence_edge_in_hse06_ev": 1.04, "below_conduction_edge_in_hse06_ev": 4.48, "above_valence_edge_in_r2scan_ev": 0.26}, {"charges": "+1/−1", "above_valence_edge_in_hse06_ev": 1.08, "below_conduction_edge_in_hse06_ev": 4.45, "above_valence_edge_in_r2scan_ev": 0.12}], "vertical_levels": [{"from_charge": "+1", "to_charge": "0", "above_valence_edge_in_hse06_ev": 4.88, "below_conduction_edge_in_hse06_ev": 0.64}, {"from_charge": "0", "to_charge": "−1", "above_valence_edge_in_hse06_ev": 2.98, "below_conduction_edge_in_hse06_ev": 2.54}], "u_by_charge_in_hse06_ev": {"0": -0.07}, "states_in_hse06": [{"charge": "+1", "unpaired_electrons": 0, "carriers": "on or beside the defect", "lowest_of_the_charges_tried_at_fermi_levels": "below 1.08 eV", "formation_energy_in_hse06_ev": 0.05, "formation_energy_in_r2scan_ev": 0.79, "correction_included_in_hse06_ev": 0.37, "bonds_of_the_added_Cl": "O at 1.67 Å", "new_bonds_between_anions": ["O86–Cl111 at 1.67 Å"], "other_minima": [{"uncorrected_energy_over_this_in_hse06_ev": 0.53, "unpaired_electrons": 2, "carriers": "some trapped elsewhere in the film"}], "unpaired_electrons_tried_in_either_method": [0, 2], "starts": {"HSE06": 2, "r²SCAN": 17}, "largest_force_ev_per_angstrom": 0.038, "relaxed_positions_of_atoms_that_moved_over_0.15_angstrom": {"Al3": [2.47, 4.12, 1.67], "Al13": [0.51, 5.81, 4.84], "Al20": [8.18, 7.44, 3.99], "Al24": [0.1, 5.98, 2.22], "Al31": [9.65, 3.34, 4.24], "O45": [9.71, 6.59, 4.08], "O53": [8.86, 9.09, 3.63], "O58": [1.83, 5.81, 1.63], "O62": [8.78, 0.81, 4.37], "O71": [0.42, 4.56, 3.37], "O86": [10.29, 7.14, 6.59], "O100": [7.12, 8.59, 8.06], "O104": [0.68, 4.63, 6.13], "Cl111": [8.85, 6.5, 7.12]}}, {"charge": "0", "unpaired_electrons": 1, "carriers": "on or beside the defect", "formation_energy_in_hse06_ev": 1.16, "formation_energy_in_r2scan_ev": 0.76, "bonds_of_the_added_Cl": "none", "atoms_with_most_spin": [{"atom": "Cl111", "spin": 0.52}, {"atom": "O86", "spin": 0.41, "from_the_added_atom_angstrom": 2.3, "bonds": "Al at 1.72, Al at 1.74 Å"}], "other_minima": [{"uncorrected_energy_over_this_in_hse06_ev": -0.22, "unpaired_electrons": 1, "carriers": "some trapped elsewhere in the film"}], "unpaired_electrons_tried_in_either_method": [1], "starts": {"HSE06": 2, "r²SCAN": 16}, "largest_force_ev_per_angstrom": 0.029, "relaxed_positions_of_atoms_that_moved_over_0.15_angstrom": {"O73": [6.17, 4.75, 6.91], "O100": [7.12, 8.63, 8.04], "Cl111": [8.53, 6.25, 7.24]}}, {"charge": "−1", "unpaired_electrons": 0, "lowest_of_the_charges_tried_at_fermi_levels": "above 1.08 eV", "formation_energy_in_hse06_ev": 2.2, "formation_energy_in_r2scan_ev": 1.03, "correction_included_in_hse06_ev": 0.04, "bonds_of_the_added_Cl": "Al at 2.48, Al at 2.50 Å", "unpaired_electrons_tried_in_either_method": [0], "starts": {"HSE06": 1, "r²SCAN": 9}, "largest_force_ev_per_angstrom": 0.021, "relaxed_positions_of_atoms_that_moved_over_0.15_angstrom": {"Al5": [0.29, 8.99, 6.87], "Al37": [9.47, 3.85, 7.27], "Al40": [4.94, 3.18, 5.8], "O47": [0.83, 10.51, 6.06], "O59": [8.75, 3.86, 5.56], "O64": [4.97, 7.22, 7.23], "O73": [6.02, 4.59, 6.82], "O86": [10.35, 7.8, 5.98], "O100": [7.14, 8.63, 8.01], "O104": [0.64, 4.9, 6.09], "Cl111": [8.35, 6.09, 7.28]}}]}